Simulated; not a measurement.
{"formula": "Bi3B7O12", "space_group": "P-1", "property": "electric field gradients and quadrupole couplings", "method": {"name": "r²SCAN", "program": "dft", "known_error": "In our tests on 74 crystals, 83 quadrupole couplings of various elements lay typically 10% from the measured ones, and within 25% four times in five, though small ones can be far off."}, "notes": ["The gradients are for atoms at rest. Vzz is the tensor's principal value of largest size. A coupling is the size of eQVzz/h, for the isotope's tabulated quadrupole moment Q (Stone, IAEA, INDC(NDS)-0833, 2021, and for Bi arXiv:2503.19488). A site's number counts its element's sites in the structure's order. The gradients are calculated with harder PAW data than usual, which can change the gradients at elements other than Bi by about a tenth.", "Spin–orbit coupling is left out, which can move the gradients at and beside Bi. In our tests it moved some heavy elements' by next to nothing, and Bi's in Bi₂Se₃ by over half.", "The remaining notes are on the crystal's structure and ground state.", "The ground state's band edges weren't searched for again with spin–orbit coupling, so its gap with that may be too wide. The ground state's two gaps alone don't show whether spin–orbit coupling has inverted the bands.", "With spin–orbit coupling a gap in r²SCAN is usually too narrow, unless the bands are inverted, so it needn't be nearer the real one than the gap without."], "caution": "Some of these results are doubtful; see the notes after them.", "values": {"sites": {"Bi1": {"Vzz_1e21_V_per_m2": 180, "asymmetry": 0.02, "Vzz_axis": "at 14° to its shortest bond (to O)", "isotope": "209Bi", "quadrupole_coupling_size_MHz": 1832, "highest_NQR_line_MHz": 305}, "Bi2": {"Vzz_1e21_V_per_m2": 154, "asymmetry": 0.33, "Vzz_axis": "towards a neighbouring O", "isotope": "209Bi", "quadrupole_coupling_size_MHz": 1574, "highest_NQR_line_MHz": 260}, "Bi3": {"Vzz_1e21_V_per_m2": 157, "asymmetry": 0.41, "Vzz_axis": "towards a neighbouring O", "isotope": "209Bi", "quadrupole_coupling_size_MHz": 1606, "highest_NQR_line_MHz": 264}, "B1": {"Vzz_1e21_V_per_m2": 2.88, "asymmetry": 0.38, "isotope": "11B", "quadrupole_coupling_size_MHz": 2.83, "highest_NQR_line_MHz": 1.45}, "B2": {"Vzz_1e21_V_per_m2": -0.56, "asymmetry": 0.44, "isotope": "11B", "quadrupole_coupling_size_MHz": 0.548, "highest_NQR_line_MHz": 0.283}, "B3": {"Vzz_1e21_V_per_m2": 2.92, "asymmetry": 0.3, "isotope": "11B", "quadrupole_coupling_size_MHz": 2.86, "highest_NQR_line_MHz": 1.45}, "B4": {"Vzz_1e21_V_per_m2": 2.86, "asymmetry": 0.25, "isotope": "11B", "quadrupole_coupling_size_MHz": 2.81, "highest_NQR_line_MHz": 1.42}, "B5": {"Vzz_1e21_V_per_m2": 3.07, "asymmetry": 0.16, "isotope": "11B", "quadrupole_coupling_size_MHz": 3.01, "highest_NQR_line_MHz": 1.51}, "B6": {"Vzz_1e21_V_per_m2": -0.59, "asymmetry": 0.79, "isotope": "11B", "quadrupole_coupling_size_MHz": 0.58, "highest_NQR_line_MHz": 0.319}, "B7": {"Vzz_1e21_V_per_m2": -0.39, "asymmetry": 0.5, "isotope": "11B", "quadrupole_coupling_size_MHz": 0.386, "highest_NQR_line_MHz": 0.201}, "O1": {"Vzz_1e21_V_per_m2": 8.77, "asymmetry": 0.51, "isotope": "17O", "quadrupole_coupling_size_MHz": 5.43, "highest_NQR_line_MHz": 1.56}, "O2": {"Vzz_1e21_V_per_m2": -7.21, "asymmetry": 0.86, "isotope": "17O", "quadrupole_coupling_size_MHz": 4.46, "highest_NQR_line_MHz": 1.21}, "O3": {"Vzz_1e21_V_per_m2": 8.87, "asymmetry": 0.94, "isotope": "17O", "quadrupole_coupling_size_MHz": 5.49, "highest_NQR_line_MHz": 1.47}, "O4": {"Vzz_1e21_V_per_m2": 8.12, "asymmetry": 0.9, "isotope": "17O", "quadrupole_coupling_size_MHz": 5.03, "highest_NQR_line_MHz": 1.35}, "O5": {"Vzz_1e21_V_per_m2": 9.36, "asymmetry": 0.38, "isotope": "17O", "quadrupole_coupling_size_MHz": 5.8, "highest_NQR_line_MHz": 1.69}, "O6": {"Vzz_1e21_V_per_m2": -8.57, "asymmetry": 0.77, "isotope": "17O", "quadrupole_coupling_size_MHz": 5.3, "highest_NQR_line_MHz": 1.46}, "O7": {"Vzz_1e21_V_per_m2": 9.88, "asymmetry": 0.43, "isotope": "17O", "quadrupole_coupling_size_MHz": 6.12, "highest_NQR_line_MHz": 1.78}, "O8": {"Vzz_1e21_V_per_m2": 10.9, "asymmetry": 0.5, "isotope": "17O", "quadrupole_coupling_size_MHz": 6.72, "highest_NQR_line_MHz": 1.93}, "O9": {"Vzz_1e21_V_per_m2": 9.75, "asymmetry": 0.2, "isotope": "17O", "quadrupole_coupling_size_MHz": 6.04, "highest_NQR_line_MHz": 1.8}, "O10": {"Vzz_1e21_V_per_m2": 8.29, "asymmetry": 0.28, "isotope": "17O", "quadrupole_coupling_size_MHz": 5.13, "highest_NQR_line_MHz": 1.52}, "O11": {"Vzz_1e21_V_per_m2": -11.0, "asymmetry": 0.45, "isotope": "17O", "quadrupole_coupling_size_MHz": 6.79, "highest_NQR_line_MHz": 1.96}, "O12": {"Vzz_1e21_V_per_m2": -10.9, "asymmetry": 0.72, "isotope": "17O", "quadrupole_coupling_size_MHz": 6.74, "highest_NQR_line_MHz": 1.87}}}, "structure": {"cell": {"a": 6.963, "b": 9.185, "c": 9.369, "alpha": 96.54, "beta": 104.03, "gamma": 98.04}, "sites": [["Bi", "2i", 0.0163, 0.3427, 0.0107], ["Bi", "2i", 0.1311, 0.053, 0.1821], ["Bi", "2i", 0.3312, 0.7827, 0.2559], ["B", "2i", 0.1377, 0.7134, 0.5123], ["B", "2i", 0.1441, 0.2498, 0.7], ["B", "2i", 0.206, 0.3106, 0.4651], ["B", "2i", 0.2952, 0.5267, 0.7993], ["B", "2i", 0.3176, 0.0646, 0.8604], ["B", "2i", 0.4114, 0.8033, 0.9001], ["B", "2i", 0.4932, 0.6767, 0.6711], ["O", "2i", 0.0064, 0.3365, 0.4182], ["O", "2i", 0.0714, 0.7621, 0.3757], ["O", "2i", 0.1583, 0.1182, 0.7757], ["O", "2i", 0.1986, 0.3889, 0.8155], ["O", "2i", 0.2589, 0.2498, 0.593], ["O", "2i", 0.2704, 0.6559, 0.8815], ["O", "2i", 0.2889, 0.916, 0.8596], ["O", "2i", 0.3255, 0.3382, 0.375], ["O", "2i", 0.3382, 0.7233, 0.5567], ["O", "2i", 0.4144, 0.5348, 0.707], ["O", "2i", 0.447, 0.2099, 0.1888], ["O", "2i", 0.4845, 0.1664, 0.9382]], "relaxed_in": "r²SCAN", "starting_structure": "a calculated one from the Alexandria database"}, "ground_state": {"method": "r²SCAN", "program": "dft", "energy_above_hull_meV_per_atom": 89, "magnetic_order": "none"}, "notes_on_the_results": {"notes": ["By Löwdin's projections, Bi1's p orbital along the axis of Vzz holds 0.39 electrons, and the two across it 1.07 each on average; Bi2's p orbital along the axis of Vzz holds 0.42 electrons, and the two across it 1.03 each on average; Bi3's p orbital along the axis of Vzz holds 0.39 electrons, and the two across it 1.01 each on average. These counts move charge from anions to cations, so they compare only between sites with like neighbours, and to about 0.03 electron. In our tests such counts followed large changes of a gradient, but not always those of about 10%.", "Where the asymmetry is near 1, Vzz's sign and axis say little.", "The remaining notes are on the crystal's structure and ground state.", "At its size, the gap in r²SCAN is typically 20 to 40% too narrow, by our tests, and can be under half the real one."]}, "run_times": {"this_property": ["r²SCAN single point with electric field gradients (44 atoms, 80 k-points, 800 eV cutoff): 77 s on 16 vCPUs (Intel Xeon).", "r²SCAN single point (44 atoms, 80 k-points): 51 s on 16 vCPUs (AMD EPYC).", "Together these used 34 vCPU-minutes."]}}